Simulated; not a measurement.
{"step": "Cu(hfac)(vtms)* → Cu(vtms)* + hfac*", "covered_by": "C2H5*, 10 in the cell, or 5.5 a nm²", "abbreviations": {"vtms": "vinyltrimethylsilane, SiC5H12", "hfac": "hexafluoroacetylacetonate, C5HO2F6"}, "face": "θ-CuAl₂(001)", "about": "Part of a network of reactions for the thermal atomic layer deposition of CuAl2 on itself. The slab was cut from the crystal at rev-vdW-DF2's lattice (a = 6.044, c = 4.870 Å), and is 7.1 Å thick, with its lowest 55% of atoms held and Al outermost. In rev-vdW-DF2 it had the lowest surface energy of 29 endings of 9 low-index faces that aren't polar, each in its smallest cell, at chemical potentials midway between those of the film's equilibria with its two neighbouring solids. In rev-vdW-DF2's tests of this slab with Cl, CO and an adatom, a finer k-mesh than the energies' moved an energy of adsorption by up to 0.07 eV (5.8%), a wider cell (where the site was the same) by 0.02 eV (1.8%), and more held layers by 0.10 eV (8.0%), where the percentages are of those energies' mean size. The film is taken to be this form of the crystal, though it may grow in another, or be amorphous.", "method": "Plane-wave PAW DFT in our DFT code. rev-vdW-DF2 made the structures and vibrations, from starts that learned potentials proposed, and r²SCAN+rVV10, optB88-vdW and RPBE are single points on those structures. optB88-vdW is close kin to rev-vdW-DF2, so their agreement shows little. RPBE has no dispersion, so it binds large fragments too weakly, to the slab and to each other. A star marks what is adsorbed. Energies are electronic, with no zero-point energy unless they say so. PET-MAD ran with D3 dispersion. The slab is Al80Cu30, with its lowest 60 atoms held, in a cell of 1.83 nm² by 27.5 Å, with a dipole correction. Its k-mesh is 2×2 shifted for structures and 3×3 for energies, which are extrapolated from a Gaussian smearing of 0.2 eV. Each energy had a search for lower electronic states. rev-vdW-DF2's also tested for a magnet, and the other methods have spin only where it found one. In a bond or a structure the slab's atoms are marked (s) and the layer's (l), and z is from the slab's highest atom under the layer alone. Atoms count as bonded within 1.22 times the sum of their covalent radii plus 0.1 Å, and hollows of different stacking aren't told apart. Wavenumbers are with the slab held still, so by the reduced mass the stretch of a bond to one of its atoms is too low, by up to about half where that atom is much the lighter. The layer is held still too, so the stretch of a heavy atom's bond to one of its light atoms can be several times too low. The layer's copies are spectators, and whatever the equation names is added to them. Every structure has that same count, which stay whole on the slab but are arranged anew, and its energy is taken against the layer alone, as its own search arranged it, which needn't be the lowest way. What is added can squeeze the spectators into the rest of a small cell, which can cost more than on a wide face at this coverage. Only a metal atom that is added, bare or in a complex, may bond to spectators, and not if one of its ligands is their like. Any other bond to one counts as another species, and so as another step. Whether such a layer would form, or last at a process's temperature, isn't tested here. Each reactant and product is at its lowest found, in a cell of its own with the whole layer. But Cu(hfac)(vtms)* was sought by landing the free molecule, so a lower form may lie behind a barrier. A path may pass through such a form, and the values still count from the given one.", "the_layer_alone_in_rev-vdW-DF2": {"copies_by_their_bonds": {"C to 1 Al": 10}, "it_rebuilds_the_face": "It moves atoms of the slab by up to about 1.0 Å."}, "search": "The learned potential PET-MAD began 32 scans, tried tops in 96 further arrangements of the spectators, and refined the lowest. DFT tried 2 of its lowest paths, and a lower one may exist. Moves between sites, of the spectators too, are taken to be faster than the step.", "known_errors": ["Against 15 barriers of small molecules on Ru, Rh, Ir and NiAl, derived from measurements (three are those of functionals that match molecular beams, one of them RPBE), the mean absolute error was 0.41 eV (46% of the mean size) in rev-vdW-DF2, 0.50 (55%) in r²SCAN+rVV10, 0.35 (39%) in optB88-vdW and 0.16 (18%) in RPBE. On average rev-vdW-DF2 put the 7 from the gas 0.56 eV (77%) too low, the 5 splittings on the surface 0.29 eV (31%) too low and the 3 recombinations 0.28 eV (22%) too high. In rev-vdW-DF2, 29 differences between them of over 0.2 eV (0.87 on average) were 58% off, and 86% had the right sign. So rev-vdW-DF2 missed our pass mark (0.2 eV and 25%, with differences under 50% off and 85% right in sign). RPBE met it. Trends between faces are barely tested. No measured case had a halogen, a precursor or a large ligand, or was on Mo or a silicide.", "In all 26 whole reactions that were checked against tabulated enthalpies (of metal halides, carbonyls and RuO₄), all four methods put the way from the gaseous precursor to the film too far uphill, by a mean 1.6 to 1.9 eV a molecule (47% to 57% of the mean size). Their spread doesn't show this error, and how it's shared among the steps is unknown.", "That check is of clean faces. Among spectators only two values were checked, water's binding among O on Ru and CO's barrier to burning among O on Rh (with 0.44 of a layer, against the measured 0.5), and the mean absolute error was 0.18 eV (20% of the mean size) in rev-vdW-DF2, 0.33 (37%) in r²SCAN+rVV10, 0.18 (21%) in optB88-vdW and 0.27 (30%) in RPBE. These are too few for a pass.", "A lower arrangement may exist. A fragment that is no step's reactant has seldom had such a start.", "Of 161 random states and tops on covered faces, a search twice as long from another seed found one lower by over 0.1 eV for 29 (18%), by 1.12 eV at most, and only a higher one for 25. It found one for 1 of the 2 that had none.", "In 14 random cases with no spin in the narrower cells, VASP's r²SCAN+rVV10 gave the saddles' heights over their two ends within 0.008 eV of this program's on average (1.0% of their mean size), and 0.04 eV at worst."], "outcome": "In DFT a rough band between a minimum of the reactants and one of the products showed no saddle above both, so the top is the highest minimum on it.", "top_above_the_reactants_eV": {"covered": {"rev-vdW-DF2": 1.17, "r²SCAN+rVV10": 0.65, "optB88-vdW": 1.18, "RPBE": 3.82, "range": "3.17 eV, 186% of their mean size (0.53 eV without RPBE)"}, "clean": {"rev-vdW-DF2": 0.12, "r²SCAN+rVV10": 0.23, "optB88-vdW": 0.09, "RPBE": 0.09}}, "top_above_the_free_molecule_eV": {"covered": {"rev-vdW-DF2": 0.32, "r²SCAN+rVV10": -0.26, "optB88-vdW": -0.04, "RPBE": 4.25, "range": "4.51 eV, 370% of their mean size (0.58 eV without RPBE)", "signs": "differ"}, "clean": {"rev-vdW-DF2": -3.23, "r²SCAN+rVV10": -3.32, "optB88-vdW": -3.6, "RPBE": -1.15}}, "rise_of_the_top_from_the_clean_face_eV": {"rev-vdW-DF2": 3.55, "r²SCAN+rVV10": 3.06, "optB88-vdW": 3.56, "RPBE": 5.4, "range": "2.34 eV, 60% of their mean size (0.50 eV without RPBE)", "signs": "agree"}, "rates": {"about": "By transition-state theory, at kT/h over the highest in free energy of the top and the two sides, with no tunnelling, diffusion or count of equivalent paths. Where two fragments meet, a constant is per site, and is to be multiplied by both coverages. The adsorbate's atoms vibrate harmonically on a rigid slab, with imaginary modes and those under 50 cm⁻¹ raised to that, which understates the entropy of what is loosely bound. They leave out the layer's own vibrations and the entropy of its arrangements. The products apart have no energy here, so no rise to them is counted.", "°C": [200, 300, 400], "forward": {"rev-vdW-DF2_zero_point_change_to_the_top_eV": -0.05, "rev-vdW-DF2_prefactor_over_the_top_at_300_°C_per_s": "1.6e+11", "log10_rate_constant_per_s": {"rev-vdW-DF2": [-0.8, 1.4, 2.9], "r²SCAN+rVV10": [4.8, 5.9, 6.8], "optB88-vdW": [-0.9, 1.2, 2.8], "RPBE": [-29.1, -22.0, -17.0], "range": [33.9, 27.9, 23.8], "range_without_RPBE": [5.7, 4.7, 4.0]}}, "from_the_gas": {"about": "Of an ideal gas that is trapped at every collision, and then either leaves or takes this step, on 15 sites a nm². It assumes a free way to where the path begins, which may be a ready hole in the layer, so the real chance may be orders of magnitude lower.", "collisions_per_site_and_s_at_10_Pa": [4200.0, 3800.0, 3500.0], "log10_chance_per_collision_if_the_way_in_is_free": {"rev-vdW-DF2": [-10.9, -10.1, -9.5], "r²SCAN+rVV10": [-4.8, -5.0, -5.2], "optB88-vdW": [-7.1, -6.9, -6.8], "RPBE": [-52.8, -44.7, -38.9], "range": [48.0, 39.7, 33.7], "range_without_RPBE": [6.1, 5.1, 4.3]}}}, "in_rev-vdW-DF2": {"apart": {"Cu(hfac)(vtms)*": "it lies clear of the slab"}, "along_the_path": {"before": {"eV_against_the_top_on_the_structures_mesh": -0.22, "parting_Cu1–O20_Å": 2.03, "bonded": "Cu to 3 Al; O to 1 Al (×2); C to 1 Al"}, "top": {"eV_against_the_top_on_the_structures_mesh": 0.0, "parting_Cu1–O20_Å": 3.3, "bonded": "Cu to 3 Al; O to 1 Al (×2); C to 1 Al; Cu to a spectator's C"}, "after": {"eV_against_the_top_on_the_structures_mesh": 0.0, "parting_Cu1–O20_Å": 3.3, "bonded": "Cu to 3 Al; O to 1 Al (×2); C to 1 Al; Cu to a spectator's C"}}, "at_the_top": {"bonds_to_the_slab_Å": {"Cu1–Al(s)": [2.41, 2.46, 2.67], "O20–Al(s)": [1.8], "C21–Al(s)": [2.17], "O25–Al(s)": [1.78]}, "own_bonds_Å": {"Cu1–C2": 2.21, "C2–C5": 1.36, "C5–Si7": 1.9, "Si7–C8": 1.88, "Si7–C12": 1.88, "Si7–C16": 1.88, "O20–C21": 1.44, "C21–C22": 1.5, "C22–C24": 1.35, "C24–O25": 1.33, "C24–C26": 1.54, "C26–F27": 1.36, "C26–F28": 1.37, "C26–F29": 1.35, "C21–C30": 1.53, "C30–F31": 1.36, "C30–F32": 1.38, "C30–F33": 1.35}, "bader_charge_e": -2.82, "bader_charges_e": {"Cu1": -0.41, "C2": -0.14, "C5": -0.69, "Si7": 2.78, "C8": -0.72, "C12": -0.71, "C16": -0.69, "O20": -1.27, "C21": 0.02, "C22": -0.03, "C24": 0.63, "O25": -1.36, "C26": 1.71, "F27": -0.63, "F28": -0.63, "F29": -0.64, "C30": 1.64, "F31": -0.63, "F32": -0.68, "F33": -0.64}, "work_function_eV": {"the_layer_alone": 4.19, "with_it": 4.1}, "wavenumbers_cm-1": "38 53 56 61 61 71 81 89 89 93 107 115 121 126 130 134 138 143 160 161 182 186 209 211 221 224 239 246 254 272 292 294 334 359 373 384 473 490 499 518 551 559 563 602 632 646 661 668 670 681 687 702 745 756 780 800 829 834 841 865 888 920 953 981 1025 1034 1040 1069 1104 1148 1168 1236 1238 1239 1245 1250 1356 1402 1405 1407 1410 1414 1416 1423 1510 1629 2942 2944 2955 2995 3008 3015 3018 3023 3027 3030 3055 3061 3100", "to_the_nearest_spectators_Å": ["Cu1–C(l) 2.23", "H4–H(l) 1.88", "H3–H(l) 1.96", "F33–H(l) 2.22"], "structure_Å": "Cu1 0.00 0.00 1.43; C2 -1.22 -0.53 3.20; H3 -1.70 0.36 3.64; H4 -1.85 -1.12 2.53; C5 -0.03 -0.98 3.69; H6 0.37 -1.92 3.29; Si7 0.72 -0.35 5.32; C8 2.46 0.34 5.18; H9 3.03 -0.17 4.39; H10 2.47 1.42 4.99; H11 2.99 0.16 6.13; C12 -0.46 0.91 6.08; H13 -1.46 0.49 6.23; H14 -0.55 1.83 5.48; H15 -0.07 1.21 7.07; C16 0.77 -1.86 6.44; H17 1.52 -2.59 6.09; H18 1.06 -1.55 7.45; H19 -0.20 -2.38 6.50; O20 2.83 -1.71 1.48; C21 3.46 -2.95 1.85; C22 2.65 -3.76 2.82; H23 2.99 -3.72 3.86; C24 1.59 -4.57 2.64; O25 0.93 -4.87 1.53; C26 1.06 -5.26 3.91; F27 2.05 -5.69 4.72; F28 0.30 -4.41 4.67; F29 0.28 -6.33 3.63; C30 4.71 -2.57 2.63; F31 4.44 -1.74 3.68; F32 5.65 -1.89 1.88; F33 5.37 -3.62 3.17; Al(s) 0.14 -1.34 -0.63; Al(s) -1.87 0.56 -0.39; Al(s) 1.11 1.51 -0.09; Al(s) 3.05 -1.13 -0.21; Al(s) 3.80 -3.96 -0.05; Al(s) 1.22 -4.91 -0.22; C(l) 1.47 1.57 2.01; H(l) -2.32 -2.45 1.28; H(l) -3.34 1.17 2.95; H(l) 4.88 -5.56 2.22"}}, "notes": ["Cu(hfac)(vtms)* is bound differently on the clean face (Cu to 3 Al; O to 1 Al (×2); C to 1 Al), so the two faces' values are of unlike states.", "In RPBE the reactant lies above the free molecule at this structure, so barriers and rates from that state mean little there."], "doubts": ["The barrier to getting through the layer from the gas has no estimate here, and may be what limits this step.", "Some of these results are doubtful; see the notes after them."], "notes_on_the_results": {"doubts": ["Cu(hfac)(vtms)*, with the layer, moves an atom of the slab by about 0.99 Å, so it doesn't simply lie on the face as that was cut.", "On PET-MAD 31 of 112 starts of Cu(hfac)(vtms)* broke up, so it may split where it reaches the slab, as most of those starts put it in a ready hole in the layer. Its state is only the lowest that stayed whole.", "On PET-MAD 40 of 112 starts of Cu(hfac)(vtms)* on the clean face broke up, so it may split as it lands. Its state is only the lowest that stayed whole.", "The top, with the layer, moves an atom of the slab by about 1.05 Å, so it doesn't simply lie on the face as that was cut.", "Another path has a saddle in rev-vdW-DF2, at +0.38 eV from this top."]}, "run_times": ["a search for a fragment's layers with the learned potential PET-MAD (250 atoms): 13,438 s on 16 vCPUs (AMD EPYC).", "anneals by molecular dynamics, and relaxations with a learned potential, and not DFT (180 atoms): 145 s on one shared H100.", "relaxations with a learned potential, and not DFT (180 atoms): 3 s on one shared H100.", "rev-vdW-DF2 relaxation of a slab in our DFT code, 5 runs (180 atoms): 148 to 556 s each on 16 vCPUs (AMD EPYC).", "rev-vdW-DF2 single point on a slab in our DFT code, with a search for lower electronic states, 3 runs (180 atoms): 61 to 376 s each on 16 vCPUs (AMD EPYC).", "a search for a fragment's poses with the learned potential PET-MAD (143 atoms): 3,573 s on 16 vCPUs (AMD EPYC).", "a search for a step's saddles with the learned potential PET-MAD, 2 runs (143 to 213 atoms): 2,735 to 2,817 s each on 16 vCPUs (AMD EPYC).", "a search for a fragment's poses among spectators with the learned potential PET-MAD (213 atoms): 6,329 s on 16 vCPUs (AMD EPYC).", "rev-vdW-DF2 search for a saddle and its ends in our DFT code, with the learned potential PET-MAD choosing the steps (213 atoms): 4,603 s on 16 vCPUs (Intel Xeon).", "r²SCAN+rVV10 single point on a slab in our DFT code, with a search for lower electronic states (180 atoms): 336 s on 16 vCPUs (AMD EPYC).", "optB88-vdW single point on a slab in our DFT code, with a search for lower electronic states (180 atoms): 128 s on 16 vCPUs (Intel Xeon).", "RPBE single point on a slab in our DFT code, with a search for lower electronic states (180 atoms): 129 s on 16 vCPUs (AMD EPYC).", "rev-vdW-DF2 single point on a slab in our DFT code, with a search for lower electronic states (213 atoms): 159 s on 32 vCPUs (AMD EPYC).", "r²SCAN+rVV10 single point on a slab in our DFT code, with a search for lower electronic states (213 atoms): 185 s on 32 vCPUs (AMD EPYC).", "optB88-vdW single point on a slab in our DFT code, with a search for lower electronic states (213 atoms): 61 s on 32 vCPUs (AMD EPYC).", "RPBE single point on a slab in our DFT code, with a search for lower electronic states (213 atoms): 45 s on 32 vCPUs (AMD EPYC).", "rev-vdW-DF2 force constants of an adsorbate by finite differences in our DFT code, 6 runs (213 atoms): 835 to 2,329 s each on 16 vCPUs (AMD EPYC, Intel Xeon)."]}